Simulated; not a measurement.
{"property": "capture of carriers at a defect's level", "host": "SiGe, ordered as zinc blende (the real alloy is random)", "formula": "SiGe", "space_group": "F-43m", "defect": "a vacancy of Ge next to an interstitial F", "symbol": "v_Ge–F_i", "level": "(+1/0)", "series": ["Capture at the levels of v_Ge–F_i in SiGe, ordered as zinc blende (the real alloy is random)", "Capture at the (+1/0) level of v_Ge in SiGe, ordered as zinc blende (the real alloy is random), alone and with a neighbouring defect", "Capture at the (+1/0) level of F_i in SiGe, ordered as zinc blende (the real alloy is random), alone and with a neighbouring defect"], "method": "Every value is calculated by DFT, and not measured, in our plane-wave PAW DFT code. Each is under its method's name: the screened hybrid HSE06; DD-r²SCAN, which is r²SCAN with a share of 1/ε∞ = 0.081 of unscreened exact exchange; the middle-range hybrid HISS; or plain r²SCAN, whose gap is too narrow. The cell has 216 sites, on r²SCAN's lattice, with a shifted 2×2×2 k-mesh and smooth cutoffs centred on 510 eV (HSE06 and HISS) and 570 eV (DD-r²SCAN and r²SCAN). The defect's runs and the band edges take large frozen cores for Ge. Each charge's start came from a search of many sites, shapes and spins in r²SCAN and HSE06, on an earlier build. HSE06 relaxed those starts. To find two states that a downhill path joins, one charge's structure is then given the other charge and relaxed. Each method relaxed both states at those spins, and followed each along the line through the minima, with closed shells kept unpolarised. Lower electronic states were searched for at both minima's structures, and not at the other points. The points take a looser SCF tolerance than the default, which moved a test's energy by under 0.2 meV. Where the carrier leaves its orbital on the defect, the difference of the two curves is extended as a straight line. Levels have Kumagai and Oba's correction (Phys. Rev. B 89, 195205), and count from that method's own band edges. Cross-sections follow Alkauskas, Yan and Van de Walle (Phys. Rev. B 90, 075202), on each method's anharmonic curves. All take HSE06's electron–phonon coupling with the bands within 26 meV of the edge, uncorrected for the cell's charge, and a point charge's Sommerfeld factor at HSE06's harmonic mean mass. That analysis is by our own code. There is no spin–orbit coupling, dispersion term, vibrational entropy or narrowing of the gap by vibrations.", "lab_check": {"result": "This kind missed most of the marks that were set before it was compared with measurements. Only its levels passed. The figures are HSE06's, mostly for Si, Ge and GaN, and no gate oxide or silicon nitride was checked.", "levels": "Passed in HSE06 and DD-r²SCAN, and missed in the other two. 55 of 57 were found, and missed by 0.13 eV on average (10% of the gap), and by up to 0.67. DD-r²SCAN's missed by 0.13, HISS's by 0.18 and r²SCAN's by 0.28. Differences within a host missed by 0.14 eV, which is 90% of their mean size, though those over 0.2 eV had the right sign in 93% of pairs. The only three in oxides (Ga₂O₃ and ZnO) were all about 0.4 eV too shallow (34 to 71% of their depth). HSE06's gaps of GaN and AlN are 8% too narrow, and the other hybrids' 5 to 16% too wide. Oxides' gaps may be further off.", "relaxation_energies": "Missed. 20 were too large by 0.17 eV on average (53% of the measured mean), as an offset and not a factor, and the other hybrids' were larger still. In GaN about 0.07 eV of that comes from how the measured ones are defined. Changes within a host were good to 28%, and those over 0.1 eV had the right sign in 96% of pairs. Ten phonon energies were 37% too low, largely as they leave out the ions beyond the cell.", "light": "Missed. All 16 energies were too low, by 0.45 eV on average (17%; DD-r²SCAN's missed by 12% and HISS's by 11%) and by up to 1.3 in ZnO, though changes over 0.2 eV within a host all had the right sign. Ten widths in GaN were within 11% on average, but their order was unreliable.", "cross_sections": "Missed badly. 30 of 44 got a value. The 16 that release under three times their relaxation energy were off by a median factor of 10, and by up to 10⁵. The other 14 were off by a median factor of about 6,000, and by up to 10¹⁰ or more, nearly all too low, as were all 7 at attractive centres.", "barriers": "Missed. The cross-sections' own had a value for only 11, which missed by 0.02 eV on average, or as much as their size. Of the 16 classical barriers on the curves, 8 were under 0.1 eV, and the rest were 0.12 to 2.3 eV. So a high barrier or a small cross-section here doesn't show that the real capture is slow."}, "known_error": "A random sample, of 69 levels of 25 defects, was repeated in HSE06 in a cell about twice as large, at one k-point. In gaps over 2 eV the levels moved by 0.3% of the gap on average, the relaxation energies by 1.5% of their mean and the barriers by 5% of theirs. In narrower gaps those were 1.3%, 7% and 27%, the last mostly in a few cases. Cross-sections typically moved under twofold, but at worst by over 10⁵ (in Ge). By the later, fuller set of those repeats, about one in nine distances between the minima, and one in seven Huang–Rhys factors, moved by 10% or more. Searching 26 crossings in all coordinates changed their barriers by about 20% of their mean, and lowered 5 by over 0.1 eV. In a small cell, VASP's HSE06 repeated 172 sums of the two relaxation energies to 0.3% of their mean in the wider gaps, and to 0.5% in the narrower. In one more it ended in another electronic state, and was 55% higher. A barrier that rests on an extended curve is rough. Searching 61 defects again, with three times the random moves, found a lower state at 7 of their 183 stable charges (4%).", "definitions": "Q is the mass-weighted distance along the straight line from the higher charge's minimum (x = 0) to the lower's (x = 1). A charge's relaxation energy is its energy at the other's structure above its own minimum. Its phonon energy is from the cell's curvature along Q about that minimum, and its Huang–Rhys factor counts the phonons in its relaxation. A barrier on the curves is the least classical energy at which the two states meet, with the carrier at its band's edge. Tunnelling or a crossing off the line can make a real activation energy far lower, and a repulsive centre's field adds to it. Marcus's is (released − λ)²/4λ, for the mean relaxation energy λ, where the two are within twofold. A capture is inverted if it releases more than the final charge's relaxation energy. Light's energies are vertical ones, between the level and that band's edge. They're given where they lie in the gap and both charges keep the carrier on the defect, and don't show that it glows. A width is at half height, for a Gaussian. It takes one vibration along the line for all those in the cell, and so is narrower than they would give wherever soft and stiff ones both take part. A cross-section is for direct capture by many phonons alone, into one final structure, and is the coefficient over √(3kT/m), with the density-of-states mass. It leaves out capture through excited or hydrogen-like states, other vibrations, Auger capture and light, so a real one can be far larger. The carrier is taken to be in its band, though many oxides trap holes by themselves. A host's atom between the sites, with an empty site beside it, has sometimes just swung aside by about 1 Å, with its bonds whole. A small v is a vacancy.", "notes_with_values_in_HSE06_unless_they_name_another_method": ["Some of these results are doubtful; see the notes after them."], "band_gap_eV": {"HSE06": 1.09, "DD-r²SCAN": 1.1, "HISS": 1.35, "r²SCAN": 0.77}, "level_above_valence_band_eV": {"HSE06": 0.13, "DD-r²SCAN": 0.09, "HISS": 0.25, "r²SCAN": -0.02}, "distance_between_the_minima_u½Å": {"HSE06": 2.52, "DD-r²SCAN": 2.54, "HISS": 2.69, "r²SCAN": 2.66}, "longest_move_of_an_atom_Å": {"HSE06": 0.27, "DD-r²SCAN": 0.19, "HISS": 0.23, "r²SCAN": 0.19}, "states": [{"charge": 1, "net_spin_μB": 0, "structure_in_HSE06": "One F lies between the sites, with 1 Si at 1.64 Å. A 4-fold site of Ge is empty, 1.12 Å from the F.", "relaxation_energy_eV": {"HSE06": 0.16, "DD-r²SCAN": 0.14, "HISS": 0.21, "r²SCAN": 0.11}, "phonon_energy_meV": {"HSE06": 16, "DD-r²SCAN": 14, "HISS": 16, "r²SCAN": 12}, "Huang_Rhys_factor": {"HSE06": 10.0, "DD-r²SCAN": 10.0, "HISS": 13.0, "r²SCAN": 9.0}}, {"charge": 0, "net_spin_μB": 1, "structure_in_HSE06": "One F lies between the sites, with 1 Si at 1.63 Å. A 4-fold site of Ge is empty, 1.12 Å from the F.", "relaxation_energy_eV": {"HSE06": 0.17, "DD-r²SCAN": 0.15, "HISS": 0.19, "r²SCAN": 0.13}, "phonon_energy_meV": {"HSE06": 16, "DD-r²SCAN": 15, "HISS": 16, "r²SCAN": 13}, "Huang_Rhys_factor": {"HSE06": 11.0, "DD-r²SCAN": 10.0, "HISS": 12.0, "r²SCAN": 9.8}}], "electron_capture": {"reaction": "v_Ge–F_i(+1) + e⁻ → v_Ge–F_i(0)", "centre": "attractive", "energy_released_eV": {"HSE06": 0.96, "DD-r²SCAN": 1.0, "HISS": 1.11, "r²SCAN": 0.79}, "barrier_rests_on_an_extended_curve_in": "r²SCAN", "barrier_on_the_curves_eV": {"HSE06": "not found, as the level stops moving", "DD-r²SCAN": "not found, as the level stops moving", "HISS": "not found, as the level stops moving", "r²SCAN": 1.18}, "Marcus's_barrier_eV": {"HSE06": 0.93, "DD-r²SCAN": 1.26, "HISS": 1.01, "r²SCAN": 0.97}, "emitted_light_eV": {"HSE06": 0.79, "DD-r²SCAN": 0.85, "HISS": 0.91, "r²SCAN": 0.66}, "its_width_at_0_K_eV": {"HSE06": 0.11, "DD-r²SCAN": 0.1, "HISS": 0.11, "r²SCAN": 0.09}, "absorbed_light_that_frees_the_carrier_eV": {"HISS": 1.31}, "doubts_on_the_cross_section": "An attractive centre often captures much faster through its hydrogen-like states.", "direct_multiphonon_cross_section_at_300_K_cm²": {"r²SCAN": "under 1e-24"}, "in_HSE06": {"coupling_eV_per_u½Å": 0.016, "coupling_taken_at": "v_Ge–F_i(0)", "Sommerfeld_factor_at_300_K": 6.7}}, "hole_capture": {"reaction": "v_Ge–F_i(0) + h⁺ → v_Ge–F_i(+1)", "centre": "neutral", "energy_released_eV": {"HSE06": 0.13, "DD-r²SCAN": 0.09, "HISS": 0.25, "r²SCAN": -0.02}, "barrier_rests_on_an_extended_curve_in": "HISS", "barrier_on_the_curves_eV": {"HSE06": 0.0, "DD-r²SCAN": 0.0, "HISS": 0.0, "r²SCAN": 0.04}, "Marcus's_barrier_eV": {"HSE06": 0.0, "DD-r²SCAN": 0.0, "HISS": 0.0, "r²SCAN": 0.04}, "absorbed_light_that_frees_the_carrier_eV": {"HSE06": 0.31, "DD-r²SCAN": 0.25, "HISS": 0.44, "r²SCAN": 0.11}, "direct_multiphonon_cross_section_at_300_K_cm²": {"HSE06": 2.3e-14, "DD-r²SCAN": 1.9e-14, "HISS": 3.1e-14, "r²SCAN": 1.8e-15}, "its_range_among_the_hybrids_in_decades": 0.2, "in_HSE06": {"coupling_eV_per_u½Å": 0.019, "coupling_taken_at": "v_Ge–F_i(+1)", "Sommerfeld_factor_at_300_K": 1.0, "coefficient_at_300_K_cm³_per_s": 3.9e-07, "cross_section_cm²": {"150 K": 4.2e-14, "450 K": 1.5e-14}, "its_activation_energy_near_300_K_eV": -0.02}}, "agreement_between_methods": {"the_level_lies": {"in the gap's lower half": "HSE06, DD-r²SCAN and HISS", "outside the gap": "r²SCAN"}, "the_electron's_capture_is": {"inverted": "HSE06, DD-r²SCAN, HISS and r²SCAN"}, "the_hole's_capture_is": {"not inverted": "HSE06, DD-r²SCAN and r²SCAN", "inverted": "HISS"}, "range_of_λ_among_the_hybrids_as_percent_of_its_mean": 32}, "atoms_in_HSE06": {"orbital_that_takes_the_carrier": "By Löwdin's projections at x = 0.5 and one k-point, which can make like atoms differ, it has 50% on Si4 (mostly p), and 11% on the half of the atoms that is furthest from the defect.", "bonds_and_near_distances_that_change_most_Å_from_+1_to_0": ["Si3–Si4 4.064 → 3.788", "Si4–Si2 4.064 → 3.789", "Si3–Si2 3.061 → 2.896", "Ge5–Si7 2.435 → 2.395", "Ge1–Si2 2.539 → 2.570", "Si3–Ge2 2.538 → 2.570", "Ge4–Si6 2.432 → 2.405", "Ge3–Si5 2.432 → 2.405", "Ge4–Si4 2.369 → 2.388"], "shortest_distances_between_a_vacancy's_neighbours_Å": ["Si–Si 3.06 → 2.90 (3.92 in the perfect crystal)", "Si–Si 4.06 → 3.79 (3.92 in the perfect crystal)", "Si–Si 4.06 → 3.79 (3.92 in the perfect crystal)", "Si–Si 4.04 → 4.07 (3.92 in the perfect crystal)", "Si–Si 4.04 → 4.07 (3.92 in the perfect crystal)", "Si–Si 4.35 → 4.26 (3.92 in the perfect crystal)"], "columns": "atom | place at x = 0, in Å from the defect's middle | move to x = 1, in Å | moments at x = 0 and 1, in μB", "nearest_atoms": ["F1 | -0.47 -0.21 0.21 | 0.14 -0.13 0.13 | 0.00 0.02", "Si1 | -1.14 -1.27 1.27 | 0.00 -0.07 0.07 | 0.00 0.01", "Si2 | 1.93 1.32 0.84 | 0.01 -0.05 -0.06 | 0.00 0.02", "Si3 | 1.93 -0.84 -1.32 | 0.01 0.06 0.05 | 0.00 0.02", "Si4 | -1.11 1.81 -1.81 | 0.19 -0.14 0.14 | 0.00 0.49", "Ge1 | 0.52 2.78 2.37 | 0.00 -0.03 -0.04 | 0.00 0.01", "Ge2 | 0.52 -2.37 -2.78 | 0.00 0.04 0.03 | 0.00 0.01", "Ge3 | -2.33 0.16 -2.99 | 0.03 0.07 0.02 | 0.00 0.04", "Ge4 | -2.33 3.00 -0.16 | 0.03 -0.02 -0.07 | 0.00 0.04", "Ge5 | 0.54 3.01 -3.01 | -0.05 0.01 -0.01 | 0.00 0.05", "Si5 | -3.70 1.62 -4.38 | 0.01 -0.01 0.01 | 0.00 0.03", "Si6 | -3.70 4.38 -1.62 | 0.01 -0.01 0.01 | 0.00 0.03", "Si7 | -0.93 4.38 -4.38 | 0.01 0.01 -0.01 | 0.00 0.04"]}, "curves_in_HSE06": {"columns": "x | Q in u½Å | the cell's energy in eV above its own minimum, of v_Ge–F_i(+1) | of v_Ge–F_i(0). Brackets mark a point that the curve leaves out, as one charge's electrons are changing their state there or before it, and a dash one that wasn't obtained.", "points": ["-3.19 | -8.03 | 2.594 | –", "-2.40 | -6.04 | 1.412 | (1.510)", "-1.65 | -4.15 | 0.627 | (0.894)", "-0.88 | -2.22 | 0.166 | (0.501)", "0.00 | 0.00 | 0.000 | 0.172", "0.25 | 0.63 | 0.012 | 0.102", "0.50 | 1.26 | 0.044 | 0.047", "0.75 | 1.89 | 0.096 | 0.012", "1.00 | 2.52 | 0.164 | 0.000", "1.85 | 4.67 | (0.498) | 0.155", "2.67 | 6.72 | (0.950) | 0.601", "3.55 | 8.92 | (1.700) | 1.386", "4.49 | 11.29 | – | 2.707"]}, "host_crystal": {"primitive_cell_Å": ["2.7734 -2.7734 0.0000", "-2.7734 0.0000 -2.7734", "2.7734 2.7734 0.0000"], "supercell_matrix": [[3, 6, 3], [3, 0, 3], [3, 0, -3]], "nearest_image_Å": 16.6, "means_over_directions_in_HSE06": {"optical_permittivity": 12.37, "static_permittivity": 12.4}, "masses_of_one_band_and_valley_in_HSE06": {"electron": {"density_of_states": 0.33, "harmonic_mean": 0.26}, "hole": {"density_of_states": 0.46, "harmonic_mean": 0.16}}}, "notes_on_the_results": {"notes_with_values_in_HSE06_unless_they_name_another_method": ["The search for starts, in HSE06 or r²SCAN, met a state well under its own lowest v_Ge–F_i(+1), at this charge or another, in which the host had rearranged further or another defect had formed. That state wasn't taken as a start.", "v_Ge–F_i(0) is never the lowest charge (a negative U), by at least 0.06 eV: +1 and -1 are equal at 0.07 eV from the valence band's edge.", "The search for starts, in HSE06 or r²SCAN, met a state well under its own lowest v_Ge–F_i(0), at this charge or another, in which the host had rearranged further or another defect had formed. That state wasn't taken as a start.", "In HSE06, DD-r²SCAN and HISS the level stops moving along the line before it reaches the conduction band. An excited state, which an extended curve may follow, or other motions could still take it there, so this doesn't show that electrons are captured slowly.", "In r²SCAN the level lies outside the gap, so one of the two charges would give up its carrier to a band."]}, "run_times": ["HSE06 relaxation and search for lower electronic states in our DFT code, 3 runs (216 atoms): 47 to 63 s each on one H200.", "HSE06 in our DFT code: both charges' relaxations, the points of both curves, and the searches for lower electronic states (216 atoms): 628 s on one H200.", "HSE06 relaxation of the perfect supercell, and band edges in the primitive cell, in our DFT code (216 atoms): 23 s on one H200.", "HSE06 electron–phonon couplings with the band edges in our DFT code (216 atoms): 534 s on one H200.", "DD-r²SCAN in our DFT code: both charges' relaxations, the points of both curves, and the searches for lower electronic states (216 atoms): 973 s on one H200.", "DD-r²SCAN relaxation of the perfect supercell, and band edges in the primitive cell, in our DFT code (216 atoms): 24 s on one H200.", "HISS in our DFT code: both charges' relaxations, the points of both curves, and the searches for lower electronic states (216 atoms): 600 s on one H200.", "HISS relaxation of the perfect supercell, and band edges in the primitive cell, in our DFT code (216 atoms): 33 s on one H100.", "r²SCAN in our DFT code: both charges' relaxations, the points of both curves, and the searches for lower electronic states (216 atoms): 2,798 s on 32 vCPUs (AMD EPYC).", "r²SCAN relaxation of the perfect supercell, and band edges in the primitive cell, in our DFT code (216 atoms): 63 s on 32 vCPUs (AMD EPYC)."]}